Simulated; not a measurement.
{"formula": "MgAg5Sn", "space_group": "C2/c", "property": "Bader charges", "method": {"name": "r²SCAN, with Bader's analysis of the density", "program": "our DFT code", "known_error": "In our tests on over 100 crystals, our DFT code's and VASP's mean charges of an element differed by 0.01 e in the median, and by about 0.3 e at most, in perchlorates, where our DFT code's match a calculation with all the electrons."}, "notes": ["Sites are numbered by element in the order of the structure's list, and are given only where an element's atoms differ by 0.05 e or more.", "A Bader charge is not an oxidation state: in a salt it's usually smaller, and in an alloy it also counts how the atoms share the space.", "Our own script averages the atoms' charges, and gives any maximum of the density on a bond between two like atoms of a non-metal or metalloid to those atoms.", "Electrons between the atoms, as in an electride, count as an atom's unless the density has a maximum there.", "The values leave out spin–orbit coupling.", "The remaining notes are on the crystal's structure and ground state.", "r²SCAN puts grey tin, the reference for Sn, about 0.1 eV per atom too far below white tin, the metal (against the real difference in Mehl et al., arXiv:2010.07168). So a metal's formation energy can be about 0.1 eV too high for each Sn atom, as our fit to measured intermetallics also finds, with a wide scatter. That changes its energy above the hull only where elemental Sn is a competing phase."], "structure": {"cell": {"a": 7.21, "b": 8.015, "c": 9.762, "beta": 111.25}, "sites": [["Mg", "4e", 0, 0.2463, 0.25], ["Ag", "4e", 0, 0.5903, 0.25], ["Ag", "8f", 0.1181, 0.0715, 0.6623], ["Ag", "8f", 0.1809, 0.4039, 0.5377], ["Sn", "4c", 0.25, 0.25, 0]], "relaxed_in": "r²SCAN", "starting_structure": "a calculated one from the Alexandria database"}, "values": {"mean_charges_e": {"Mg": 1.54, "Ag": -0.35, "Sn": 0.19}, "charges_of_unlike_sites_e": {"Ag1": -0.32, "Ag2": -0.3, "Ag3": -0.4}, "mean_basin_volumes_Å3": {"Mg": 6.7, "Ag": 20.4, "Sn": 22.8}}, "ground_state": {"method": "r²SCAN", "program": "our DFT code", "energy_above_hull_meV_per_atom": 67, "magnetic_order": "none"}, "run_times": {"this_property": ["Our DFT code, r²SCAN single point with Bader charges (14 atoms, 324 k-points): 18 s on 16 vCPUs (AMD EPYC)."]}}